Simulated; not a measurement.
{"formula": "YTeI", "space_group": "Pmmn", "property": "one free layer's structure and bands, and the energy to peel it off the crystal", "method": {"name": "r²SCAN+rVV10, with HSE06 for the gap that is marked so", "program": "dft", "known_error": "In our tests its exfoliation energies lay within the wide scatter of measurements for three crystals and 35% under the one measurement for a fourth, the gaps of 11 monolayers were on average a fifth narrower than tunnelling spectra give on a substrate (which itself narrows them), and the ionisation energies of three dichalcogenides were within 0.15 eV of the usual values on a substrate, so that with the narrow gaps their affinities came out 0.4 to 0.6 eV too large, while wide-gap BN's ionisation energy was 1.5 eV too small. Those tests were all without HSE06."}, "notes": ["X lies along the layer's a, and Y along its b.", "The layer's other figures leave out spin–orbit coupling.", "The shortest contact between the crystal's layers is I–I.", "The layer was relaxed with about 14 Å of vacuum between its images, keeping its symmetry, and wasn't tested for distortions or unstable vibrations. Its cell is converged to about 0.3% by its stress, with any steps made between relaxations in fixed cells.", "The space group and the ground state are the bulk crystal's, as are the sizes of the errors in the later notes, though their warnings about the method hold for the layer too.", "The remaining notes are on the crystal's structure and ground state.", "The gap in r²SCAN+rVV10 is typically 20 to 30% too narrow, by our tests.", "With spin–orbit coupling a gap in r²SCAN+rVV10 is usually too narrow, so it needn't be nearer the real one than the gap without."], "caution": "Some of these results are doubtful; see the notes after them.", "structure": {"free_layer": {"layer_group_in_its_standard_setting": "pmmn", "cell": {"a": 4.322, "b": 6.089, "gamma": 90.0}, "columns": ["element", "x", "y", "height_Å"], "atoms": [["Y", 0.75, 0.75, -1.184], ["Y", 0.25, 0.25, 1.184], ["Te", 0.75, 0.25, -1.005], ["Te", 0.25, 0.75, 1.005], ["I", 0.25, 0.75, -3.317], ["I", 0.75, 0.25, 3.317]], "relaxed_in": "r²SCAN+rVV10"}, "bulk_crystal": {"origin_choice": 2, "cell": {"a": 4.325, "b": 6.1, "c": 8.654}, "sites": [["Y", "2a", 0.25, 0.25, 0.1348], ["Te", "2b", 0.25, 0.75, 0.118], ["I", "2b", 0.25, 0.75, 0.6193]], "relaxed_in": "r²SCAN+rVV10", "starting_structure": "a calculated one, made by putting other elements into a structure from the Materials Project or the Crystallography Open Database and relaxing it with the learned potential PET-OMat"}}, "values": {"exfoliation_energy_meV_per_Å2": 13.5, "exfoliation_energy_meV_per_atom": 60, "layer_band_gap_eV": 1.84, "layer_gap_is_direct": null, "layer_least_direct_gap_eV": 1.89, "layer_least_direct_gap_at": "Γ", "layer_band_gap_hse06_eV": 2.21, "layer_band_gap_with_spin_orbit_eV": 1.66, "layer_ionisation_energy_eV": 5.89, "layer_electron_affinity_eV": 4.05, "layer_magnetic_order": "none", "layer_thickness_between_outermost_nuclei_Å": 6.63, "layer_strain_when_freed_percent": {"least": -0.2, "greatest": -0.1}, "layer_spacing_in_the_crystal_Å": 8.65, "shortest_contact_between_layers_Å": 4.27}, "ground_state": {"method": "r²SCAN+rVV10", "program": "dft", "energy_above_hull_meV_per_atom": 4, "magnetic_order": "none"}, "notes_on_the_results": {"notes": ["The layer's gap comes out indirect, with its valence top at Γ and its conduction bottom at X, but by under 0.1 eV, too little for the method to settle.", "In HSE06, by the DFT code, at the same positions and without spin–orbit coupling, the layer's gap is 2.21 eV, direct or nearly so. The crystal's gap in HSE06 is 2.04 eV.", "In the DFT code's r²SCAN+rVV10, the layer's gap is 1.66 eV with spin–orbit coupling and 1.84 eV without.", "The remaining notes are on the crystal's structure and ground state.", "The crystal's relaxation moved far from the starting structure."]}, "run_times": {"this_property": ["r²SCAN+rVV10 single point, 6 runs (6 atoms): from 7 s to 12 s (both of those: 96 k-points) on 4 vCPUs (Intel Xeon), summing to 56 s.", "r²SCAN+rVV10 relaxation in a fixed cell, 4 runs (6 atoms, 24 k-points, cell with vacuum, 4 steps): 13 to 18 s each on 4 vCPUs (Intel Xeon), summing to 62 s.", "r²SCAN+rVV10 single point with band energies, 2 runs (6 atoms, bands at 52 k-points): 6 s (24 k-points, cell with vacuum) and 7 s (18 k-points) on 16 vCPUs.", "r²SCAN+rVV10 single point with band energies, 2 runs (6 atoms, bands at 18 k-points): 15 s (24 k-points, cell with vacuum) and 16 s (18 k-points) on 4 vCPUs (Intel Xeon).", "HSE06 single point with band energies, 2 runs (6 atoms): 8 s (54 k-points, bands at 1 k-point) and 15 s (18 k-points, bands at 2 k-points) on 16 vCPUs.", "r²SCAN+rVV10+SOC single point with band energies, 2 runs (6 atoms, 18 k-points, cell with vacuum): 7 s (bands at 12 k-points) and 10 s (with a search for the band edges over many further k-points) on 16 vCPUs (AMD EPYC).", "Together these used 24 vCPU-minutes."]}}